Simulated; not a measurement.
{"subject": "ZnTe with P on 3.12% of the Te sites (5.6×10²⁰ cm⁻³)", "series": ["Dopants on 3.12% of the Te sites of ZnTe (5.6×10²⁰ cm⁻³)", "P on Te in ZnTe"], "host": {"name": "ZnTe", "space_group": "F-43m", "conventional_vectors_ang": {"a": [6.081, 0.0, 0.0], "b": [0.0, 6.081, 0.0], "c": [0.0, 0.0, 6.081]}, "about": "Its lattice was relaxed beforehand in our DFT code, with r²SCAN+rVV10.", "conduction_edge_at": "Γ", "valence_edge_at": "Γ"}, "cell": {"about": "One neutral dopant in a periodic cell with the undoped lattice, so the dopants form an ordered array, all of them substitutional, with no pairs, clusters or compensating defects. It doesn't show whether so much can be dissolved, or how much of it would be active in a real sample. In particular, one neutral dopant can't form a negative DX centre by taking another's electron.", "formula": "Zn32Te31P", "nearest_dopants_apart_ang": 12.2, "vectors_ang": [[12.163, 0.0, 0.0], [0.0, 12.163, 0.0], [0.0, 0.0, 12.163]]}, "structure": {"method": "r²SCAN in VASP 6.6.1 (our patched build), on a k-mesh of 3×3×3, through Γ, with our own optimiser. PBEsol first relaxed 6 starts with no symmetry in a cell of 64 atoms: the dopant on its site, with its neighbours moved out or in, with a bond broken in either of two ways, and shaken. r²SCAN then relaxed the lowest few there, each with the symmetry that it nearly had, and the best once more with no symmetry and a bond stretched. A form with less symmetry is taken only if it's lower by about 0.03 eV. In r²SCAN, a dopant whose valence differs from the replaced atom's began with a moment, and unless one is given lost it, or was lower without it. A hybrid's own relaxation, which wasn't run, might trap a carrier that this leaves free.", "site": "Te site, beside 4 Zn", "point_group": "-43m", "keeps_the_site's_symmetry": true, "dopant's_move_ang": 0.0, "bonds_ang": ["Zn 2.321", "Zn 2.321", "Zn 2.321", "Zn 2.321"], "the_replaced_atom's_bonds_ang": ["Zn 2.633", "Zn 2.633", "Zn 2.633", "Zn 2.633"], "atoms_near_the_dopant_ang": ["P 0.000 0.000 0.000", "Zn -1.340 -1.340 -1.340", "Zn -1.340 1.340 1.340", "Zn 1.340 -1.340 1.340", "Zn 1.340 1.340 -1.340"]}, "lattice_strain": {"method": "r²SCAN in VASP 6.6.1 (our patched build): the doped cell's stress, less the undoped cell's and corrected for the plane waves' cutoff and the forces left on its atoms, over the host's stiffness. This is the strain that would free the cell, to first order, averaged over the dopant's orientations. It includes the free carriers' own effect. The bands below are at the undoped lattice, and the gap's further change is the undoped host's under this strain, in r²SCAN.", "known_error": "Against measured lattices, for 17 dopants in Si, Ge, diamond, GaAs, GaSb and two oxides, the median error in the strain over the dopants' density was 0.25 Å³, or 9%, with every sign right, which passed our check. In those oxides, Nb's in SrTiO₃ was 1% too large, and Sn's in In₂O₃ 37% too small. It has no layered host.", "mean_linear_strain_percent": -0.386, "linear_strain_over_the_dopants'_density_ang3": -6.94, "gap's_further_change_eV": 0.059}, "bands": {"method": "Each method is a self-consistent run in VASP 6.6.1 (our patched build) on the structure above, with a Gaussian smearing of 0.08 eV and no spin–orbit coupling. Our own script unfolds its orbitals by projecting them on the host's Bloch states. A doped cell's band edge is where most of the weight of the host's edge state has gone, so the dopant's own states may lie in the gap beyond it. Where the dopant splits degenerate states, an edge or valley is the mean of those that fold onto one k-point of the cell. Changes are from the same cell with no dopant, and an edge's own shift is against the mean potential at the cores of the host's atoms beyond the dopant's neighbours. A share on an atom is that of the weight within all the atoms' spheres. Carriers count as free where over half of their orbital (or 35%, if that gives a whole number of them) lies on the host's few states nearest the edge, or nearly all on its nearest dozen, and the edge itself holds some. Two filled orbitals that share one such state evenly count as one. The plane waves reach 430 eV, with the PAW files P_GW, Te_GW and Zn_GW. The undoped host's Fermi surface for that many carriers comes from fine k-meshes of its primitive cell, in the same method, at 0 K, and gives the rigid bands' values. The unfolded band's shift and slope at 4 pairs of k-points then give the values with the dopant, and those with the same carriers in a uniform background in its place. Those points lie away from the array's Bragg planes, on HSE06's surface for the nearest of 0.5, 1, 2 or 3 carriers in the cell. An ordered array also slows an orbital just by mixing in the host's states that it folds nearby, as a random alloy wouldn't. So the slope is divided by that which the same mixture of up to 14 of the nearest would have in the rigid bands. The Fermi level and the edges keep the array's repulsion between those states, except among nearly level ones, whose mean is taken. The optical mass is ne²/ε₀ωp², with ωp unscreened, so a measured plasma edge lies lower by about √ε∞. It has no enhancement by phonons. None of these functionals has the carriers' dynamical screening, which narrows a real doped crystal's gap, and only the hybrid has part of their exchange. The absorption edge is the lowest vertical transition that the carriers don't block, whether or not it's allowed, with no excitons or band tails. The band that holds no carriers is taken to shift as its edge does. The array folds host states near the valence edge onto each other, and the dopant's self-consistent potential mixes them. The scattering potential is the root-mean-square matrix element between those that first become nearly level, about 0.21 eV from the edge and 0.52 Å⁻¹ apart, times the cell's volume. Where a second band is nearly level at the same wavevector, the mean includes the element with it too, which may be zero by symmetry. In the Born approximation the rate of scattering between them goes as its square. It isn't a mobility, and says nothing of scattering between other states. It's left out where the dopant mixes them strongly with further levels.", "known_error": "The masses missed our check against measured plasma energies: for 10 pairs of host and dopant, HSE06's median error was 32%, and the meta-GGAs' 19 to 34%. In HSE06, Mo in In₂O₃ got no mass, and counts as a miss. P in Ge was within 1%, Sn in In₂O₃ about 10% too light, C in GaAs 45% too heavy, and Nb in SrTiO₃ 65% too light. Two labs' masses for Al in ZnO themselves differ by a factor of 1.8. The rise of the absorption edge, or of the Fermi level over the valence edge, missed our check: for 10 donors in oxides and GaN, HSE06's was always above the measured one, by a median of 0.24 eV, or 82%, and the meta-GGAs' by 0.23 to 0.29 eV. It had the right order in 39 of the 41 pairs of one lab's samples that differ by over 0.05 eV. The gap's narrowing by carriers missed our check: for Si in β-Ga₂O₃ and Zn in GaAs, HSE06 gave only about 12% of that inferred from measurements, and the meta-GGAs about 5%. In our tests on F in ZnO and Al in Si, a cutoff of 620 eV with finer grids moved the meta-GGAs' change of gap, Fermi level and mass by at most 1%. For Al in 54 atoms of Si, a finer k-mesh moved HSE06's by 3%, 1% and under 1%. The array's shape matters. For 147 dopants in two shapes of cell, scaled to one concentration, r²SCAN's change of gap differed by a median of 0.012 eV (28% of it), and for one in ten by over 0.04 eV, or more than its own size. Between two shapes of cell, for 120 donors and acceptors in r²SCAN, the dopant's effect on the Fermi level differed by a median of 0.006 eV (2% of its depth), and for one in ten by over 0.04 eV (9%). Its effect on the mass differed by under 4% of the mass for nine in ten. ", "r²SCAN, a meta-GGA": {"k_mesh": "5×5×5, through Γ", "spin": "It was run without spin.", "outcome": "Each dopant gives 1 free hole to the host's valence band, or 5.6×10²⁰ cm⁻³.", "undoped_gap_eV": 1.862, "gap_change_eV": -0.034, "conduction_edge": {"shift_eV": 0.009, "weight_kept_percent": 99, "on_the_dopant_percent": 2.0}, "valence_edge": {"shift_eV": 0.043, "weight_kept_percent": 98, "on_the_dopant_percent": 2.8}, "next_valleys": [{"band": "conduction", "at": "L", "from_the_edge_when_undoped_eV": 0.355, "change_eV": 0.022}], "free_holes": {"with_the_dopant": {"fermi_level_below_the_valence_edge_eV": 0.155, "fermi_level_below_the_conduction_edge_eV": 1.983, "absorption_edge's_rise_eV": 0.242, "optical_mass_in_electron_masses": 0.524, "unscreened_plasma_energy_eV": 1.21}, "undoped_in_a_uniform_background": {"gap_change_eV": 0.01, "fermi_level_below_the_valence_edge_eV": 0.16, "absorption_edge's_rise_eV": 0.291, "optical_mass_in_electron_masses": 0.515, "unscreened_plasma_energy_eV": 1.22}, "undoped_with_rigid_bands": {"fermi_level_below_the_valence_edge_eV": 0.16, "absorption_edge's_rise_eV": 0.281, "optical_mass_in_electron_masses": 0.513, "unscreened_plasma_energy_eV": 1.22, "states_at_the_fermi_level_per_eV_cm3": 5.3e+21}, "rigid_bands'_change_with_spin_orbit_coupling": {"fermi_level's_depth_eV": 0.132, "optical_mass_percent": 14}}, "band_at_the_fermi_surface": {"slope_over_the_undoped_band's": 0.98, "at_each_pair_of_k_points": [0.98, 0.98, 0.98, 0.98], "with_only_the_seven_nearest_put_down_to_the_array": 0.98, "with_the_array's_own_slowing": 0.97, "weight_kept_percent": 97, "on_the_dopant_percent": 3.1, "mostly_in_its_shell": "p", "on_the_replaced_atom_when_undoped_percent": 2.6}, "scattering_potential_for_holes_eV_ang3": 31.0}, "TASK, a meta-GGA made for band gaps": {"k_mesh": "5×5×5, through Γ", "spin": "It was run without spin.", "outcome": "Each dopant gives 1 free hole to the host's valence band, or 5.6×10²⁰ cm⁻³.", "undoped_gap_eV": 2.639, "gap_change_eV": -0.044, "conduction_edge": {"shift_eV": -0.006, "weight_kept_percent": 98, "on_the_dopant_percent": 2.0}, "valence_edge": {"shift_eV": 0.038, "weight_kept_percent": 98, "on_the_dopant_percent": 3.0}, "next_valleys": [{"band": "conduction", "at": "L", "from_the_edge_when_undoped_eV": 0.259, "change_eV": 0.021}], "free_holes": {"with_the_dopant": {"fermi_level_below_the_valence_edge_eV": 0.159, "fermi_level_below_the_conduction_edge_eV": 2.754, "absorption_edge's_rise_eV": 0.227, "optical_mass_in_electron_masses": 0.52, "unscreened_plasma_energy_eV": 1.21}, "undoped_in_a_uniform_background": {"gap_change_eV": 0.012, "fermi_level_below_the_valence_edge_eV": 0.164, "absorption_edge's_rise_eV": 0.287, "optical_mass_in_electron_masses": 0.511, "unscreened_plasma_energy_eV": 1.22}, "undoped_with_rigid_bands": {"fermi_level_below_the_valence_edge_eV": 0.164, "absorption_edge's_rise_eV": 0.276, "optical_mass_in_electron_masses": 0.509, "unscreened_plasma_energy_eV": 1.23, "states_at_the_fermi_level_per_eV_cm3": 5.1e+21}}, "band_at_the_fermi_surface": {"slope_over_the_undoped_band's": 0.98, "at_each_pair_of_k_points": [0.98, 0.98, 0.98, 0.98], "with_only_the_seven_nearest_put_down_to_the_array": 0.98, "with_the_array's_own_slowing": 0.97, "weight_kept_percent": 97, "on_the_dopant_percent": 3.3, "mostly_in_its_shell": "p", "on_the_replaced_atom_when_undoped_percent": 2.6}, "scattering_potential_for_holes_eV_ang3": 34.0}, "LAK, a meta-GGA made for gaps and bonding": {"k_mesh": "5×5×5, through Γ", "spin": "It was run without spin.", "outcome": "Each dopant gives 1 free hole to the host's valence band, or 5.6×10²⁰ cm⁻³.", "undoped_gap_eV": 2.136, "gap_change_eV": -0.037, "conduction_edge": {"shift_eV": 0.008, "weight_kept_percent": 98, "on_the_dopant_percent": 1.9}, "valence_edge": {"shift_eV": 0.044, "weight_kept_percent": 98, "on_the_dopant_percent": 2.8}, "next_valleys": [{"band": "conduction", "at": "L", "from_the_edge_when_undoped_eV": 0.255, "change_eV": 0.024}], "free_holes": {"with_the_dopant": {"fermi_level_below_the_valence_edge_eV": 0.156, "fermi_level_below_the_conduction_edge_eV": 2.255, "absorption_edge's_rise_eV": 0.239, "optical_mass_in_electron_masses": 0.53, "unscreened_plasma_energy_eV": 1.2}, "undoped_in_a_uniform_background": {"gap_change_eV": 0.003, "fermi_level_below_the_valence_edge_eV": 0.161, "absorption_edge's_rise_eV": 0.283, "optical_mass_in_electron_masses": 0.521, "unscreened_plasma_energy_eV": 1.21}, "undoped_with_rigid_bands": {"fermi_level_below_the_valence_edge_eV": 0.161, "absorption_edge's_rise_eV": 0.281, "optical_mass_in_electron_masses": 0.519, "unscreened_plasma_energy_eV": 1.22, "states_at_the_fermi_level_per_eV_cm3": 5.3e+21}}, "band_at_the_fermi_surface": {"slope_over_the_undoped_band's": 0.98, "at_each_pair_of_k_points": [0.98, 0.98, 0.98, 0.98], "with_only_the_seven_nearest_put_down_to_the_array": 0.98, "with_the_array's_own_slowing": 0.97, "weight_kept_percent": 98, "on_the_dopant_percent": 3.1, "mostly_in_its_shell": "p", "on_the_replaced_atom_when_undoped_percent": 2.6}, "scattering_potential_for_holes_eV_ang3": 30.0}, "no_result": {"HSE06": "It wasn't run in this cell."}, "agreement": "The methods agree on the number of free carriers. At the undoped lattice the gap narrows in r²SCAN, TASK and LAK. Against the rigid bands', the optical mass changes by no more than 8% in r²SCAN, TASK and LAK."}, "run_times": ["PBEsol relaxation of a doped cell in VASP, 6 runs (64 atoms): 243 to 597 s each on 16 vCPUs (AMD EPYC, Intel Xeon).", "r²SCAN relaxation of a doped cell in VASP, 2 runs (64 atoms): 1,048 to 6,411 s each on 32 vCPUs (AMD EPYC, Intel Xeon).", "r²SCAN bands of the doped cell in VASP (64 atoms): 1,370 s on 32 vCPUs (AMD EPYC).", "r²SCAN stress of the doped cell in VASP (64 atoms): 1,747 s on 32 vCPUs (AMD EPYC).", "r²SCAN stress of the undoped cell in VASP (64 atoms): 1,825 s on 32 vCPUs (Intel Xeon).", "r²SCAN bands of the undoped cell in VASP (64 atoms): 1,326 s on 32 vCPUs (AMD EPYC).", "r²SCAN bands of the undoped cell with carriers in a uniform background in VASP (64 atoms): 1,155 s on 32 vCPUs (AMD EPYC).", "TASK bands of the doped cell in VASP (64 atoms): 1,487 s on 32 vCPUs (Intel Xeon).", "TASK bands of the undoped cell in VASP (64 atoms): 1,248 s on 32 vCPUs (AMD EPYC).", "TASK bands of the undoped cell with carriers in a uniform background in VASP (64 atoms): 1,363 s on 32 vCPUs (AMD EPYC).", "LAK bands of the doped cell in VASP (64 atoms): 1,202 s on 32 vCPUs (Intel Xeon).", "LAK bands of the undoped cell in VASP (64 atoms): 1,181 s on 32 vCPUs (AMD EPYC).", "LAK bands of the undoped cell with carriers in a uniform background in VASP (64 atoms): 1,666 s on 32 vCPUs (AMD EPYC)."]}